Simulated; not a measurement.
{"formula": "Ca2PdSb2", "space_group": "C2/m", "property": "electric field gradients and quadrupole couplings", "method": {"name": "r²SCAN+rVV10", "program": "our DFT code", "known_error": "In our tests on 74 crystals, 83 quadrupole couplings of various elements lay typically 10% from the measured ones, and within 25% four times in five, though small ones can be far off."}, "notes": ["The gradients are for atoms at rest. Vzz is the tensor's principal value of largest size. A coupling is the size of eQVzz/h, for the isotope's tabulated quadrupole moment Q (Stone, IAEA, INDC(NDS)-0833, 2021). A site's number counts its element's sites in the structure's order.", "Spin–orbit coupling is left out, which can move the gradients at and beside Sb. In our tests it moved some heavy elements' by next to nothing, and Bi's in Bi₂Se₃ by over half.", "The gradient at Pd is what is left of large parts that cancel. In our repeats of gradients over 0.3 × 10²¹ V/m² that passed our other checks, our DFT code's and VASP's sizes differed by over a quarter at 3 of 36 sites of Pd and 12 of 55 of Pt."], "caution": "Some of these results are doubtful; see the notes after them.", "values": {"sites": {"Ca1": {"Vzz_1e21_V_per_m2": 1.1, "asymmetry": 0.9, "isotope": "43Ca", "quadrupole_coupling_size_MHz": 1.09, "highest_NQR_line_MHz": 0.213}, "Ca2": {"Vzz_1e21_V_per_m2": 0.7, "asymmetry": 0.92, "isotope": "43Ca", "quadrupole_coupling_size_MHz": 0.692, "highest_NQR_line_MHz": 0.135}, "Pd": {"Vzz_1e21_V_per_m2": 2.97, "asymmetry": 0.77, "isotope": "105Pd", "quadrupole_coupling_size_MHz": 47.5, "highest_NQR_line_MHz": 13.0}, "Sb1": {"Vzz_1e21_V_per_m2": 25.0, "asymmetry": 0.19, "Vzz_axis": "at 63° to its shortest bond (to Pd)", "isotope": "121Sb", "quadrupole_coupling_size_MHz": 328, "highest_NQR_line_MHz": 97.6}, "Sb2": {"Vzz_1e21_V_per_m2": 19.8, "asymmetry": 0.6, "Vzz_axis": "along c", "isotope": "121Sb", "quadrupole_coupling_size_MHz": 259, "highest_NQR_line_MHz": 73.3}}}, "structure": {"cell": {"a": 11.148, "b": 4.583, "c": 11.316, "beta": 118.38}, "sites": [["Ca", "4i", 0.0056, 0, 0.3366], ["Ca", "4i", 0.1756, 0, 0.1125], ["Pd", "4i", 0.2849, 0, 0.6483], ["Sb", "4i", 0.3489, 0, 0.4342], ["Sb", "4i", 0.4695, 0, 0.1287]], "relaxed_in": "r²SCAN+rVV10", "starting_structure": "a calculated one from the Alexandria database"}, "ground_state": {"method": "r²SCAN+rVV10", "program": "our DFT code", "energy_above_hull_meV_per_atom": 54, "magnetic_order": "none"}, "notes_on_the_results": {"notes": ["By Löwdin's projections, Sb1's p orbital along the axis of Vzz holds 1.03 electrons, and the two across it 1.33 each on average; Sb2's p orbital along the axis of Vzz holds 1.17 electrons, and the two across it 1.41 each on average. These counts move charge from anions to cations, so they compare only between sites with like neighbours, and to about 0.03 electron. In our tests such counts followed large changes of a gradient, but not always those of about 10%.", "At Ca1, Ca2 and Pd, a coarser mesh of k-points may change the gradient by up to a quarter, or by 0.04 × 10²¹ V/m² where it is small.", "Where the asymmetry is near 1, Vzz's sign and axis say little."]}, "run_times": {"this_property": ["Our DFT code, r²SCAN+rVV10 single point with electric field gradients, 2 runs (10 atoms): 27 s (960 k-points) and 53 s (1,620 k-points) on 16 vCPUs (AMD EPYC).", "Our DFT code, r²SCAN+rVV10 single point (10 atoms, 450 k-points): 24 s on 16 vCPUs (AMD EPYC).", "Together these used 28 vCPU-minutes."]}}